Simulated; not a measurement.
{"formula": "Ca6P3N", "space_group": "R-3", "property": "effective masses", "method": {"name": "r²SCAN+rVV10 without spin–orbit coupling or phonons, as the bare bands' conductivity masses, averaged over each edge's carriers at 300 K", "program": "The DFT code and BoltzTraP2 26.3.1", "known_error": "In our tests against HSE06 with spin–orbit coupling, r²SCAN's mean masses were 8% off for the electrons of 12 semiconductors and 13% off for the holes of nine, which were mostly too light."}, "notes": ["A carrier's mass is the harmonic mean over directions.", "The distance to the next band is the least at one k-point, among the states within 0.1 eV of the edge.", "Coordinates of k are in the reciprocal axes of the conventional cell.", "The remaining notes are on the crystal's structure and ground state.", "The gap in r²SCAN+rVV10 is typically 20 to 30% too narrow, by our tests."], "values": {"electron_mass_mₑ": 0.32, "electron_masses_by_direction_mₑ": {"in the ab plane": 0.33, "along c": 0.31}, "electron_density_of_states_mass_mₑ": 0.31, "effective_density_of_conduction_states_at_300_K_per_cm3": 4.4e+18, "conduction_bottom_at": "Γ", "distance_to_the_next_conduction_band_eV": 0.63, "hole_mass_mₑ": 2.6, "hole_masses_by_direction_mₑ": {"in the ab plane": 2.7, "along c": 2.5}, "hole_density_of_states_mass_mₑ": 4.6, "effective_density_of_valence_states_at_300_K_per_cm3": 2.4e+20, "valence_top_at": "zone-boundary point k = (0.5, 0.5, 0)", "distance_to_the_next_valence_band_eV": 0.04}, "structure": {"cell": {"a": 11.776, "c": 12.91}, "sites": [["Ca", "18f", 0.0298, 0.1842, 0.3942], ["Ca", "18f", 0.0313, 0.1975, 0.9016], ["P", "18f", 0.0462, 0.2708, 0.6912], ["N", "3a", 0, 0, 0], ["N", "3b", 0, 0, 0.5]], "relaxed_in": "r²SCAN+rVV10", "starting_structure": "a calculated one from the Alexandria database"}, "ground_state": {"method": "r²SCAN+rVV10", "program": "dft", "energy_above_hull_meV_per_atom": 72, "magnetic_order": "none"}, "run_times": {"this_property": ["r²SCAN+rVV10 single point with band energies, 6 runs (20 atoms, 3×3×3 k-mesh): from 9 s (bands at 17 k-points) to 44 s (bands at 320 k-points) on 16 vCPUs, summing to 2.2 min.", "BoltzTraP2, band interpolation and Boltzmann transport (20 atoms, 8 bands, 251 irreducible k-points): 16 s on 4 vCPUs (AMD EPYC).", "Together these used 37 vCPU-minutes."]}}